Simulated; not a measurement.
{"formula": "SiP", "space_group": "Cmc2_1", "property": "relaxed structure and ground state", "method": {"name": "OFR2", "program": "VASP 6.6.1", "in_general": "The crystal is relaxed with density functional theory in VASP, a plane-wave PAW code, using OFR2, a meta-GGA functional that takes the density's Laplacian in place of the orbitals' kinetic energy, with spin. DFT starts from a learned potential's guess (PET-MAD or PET-OMat) where that lies near the starting structure, and from the starting structure too where the guess goes far. A few collinear magnetic orders are tried wherever a moment survives, and the relaxation keeps the starting symmetry unless such an order lowers it. All this is at 0 K, for perfectly ordered crystals, without zero-point energy, spin–orbit coupling, a Hubbard U or long-range dispersion forces. VASP gives the energies, forces and stresses, and our own optimiser moves the atoms and the cell, with the stress corrected for the finite cutoff. In our tests 14 of 17 magnets with up to four atoms gave a result, for 4 to 38 core-hours each, and most larger ones hadn't after three hours on 16 CPUs. Its stress missed its energy's slope by enough to move the volumes of elemental H, Mn and Fe by 4 to 5%, and its forces on Zr were noisy by up to 0.08 eV/Å. Two elements that it doesn't take here converged in it to energies that seem too low by over 0.1 eV per atom, and a compound could do the same.", "caveats": ["In our tests this functional took one or more elements, which it isn't run on, to energies that seem too low by over 0.1 eV per atom. A compound could do the same."]}, "structure": {"cell": {"a": 3.511, "b": 20.487, "c": 14.005}, "sites": [["Si", "4a", 0, 0.0601, 0], ["Si", "4a", 0, 0.1709, 0.0407], ["Si", "4a", 0, 0.2018, 0.6113], ["Si", "4a", 0, 0.2047, 0.4444], ["Si", "4a", 0, 0.4327, 0.9296], ["Si", "4a", 0, 0.4356, 0.0965], ["P", "4a", 0, 0.0001, 0.6387], ["P", "4a", 0, 0.1137, 0.3528], ["P", "4a", 0, 0.2311, 0.9021], ["P", "4a", 0, 0.3104, 0.6408], ["P", "4a", 0, 0.3446, 0.1882], ["P", "4a", 0, 0.4587, 0.3999]], "relaxed_in": "OFR2", "starting_structure": "a measured one from the Crystallography Open Database", "before_relaxation": {"space_group": "Cmc2_1", "cell": {"a": 3.526, "b": 20.563, "c": 13.666}, "sites": [["Si", "4a", 0, 0.06, 0], ["Si", "4a", 0, 0.1707, 0.0422], ["Si", "4a", 0, 0.2019, 0.6147], ["Si", "4a", 0, 0.2048, 0.443], ["Si", "4a", 0, 0.4326, 0.9279], ["Si", "4a", 0, 0.4358, 0.0994], ["P", "4a", 0, 0.0003, 0.6423], ["P", "4a", 0, 0.1138, 0.3497], ["P", "4a", 0, 0.231, 0.9001], ["P", "4a", 0, 0.3104, 0.6447], ["P", "4a", 0, 0.3445, 0.1928], ["P", "4a", 0, 0.4588, 0.3975]]}}, "values": {"volume_Å3_per_atom": 20.99, "density_g_per_cm3": 2.34, "formation_energy_eV_per_atom": -0.155, "band_gap_eV": 1.42, "least_direct_gap_eV": 1.57, "magnetic_order": "none"}, "measured": ["Measured at an unlisted temperature: a = 3.526 Å, b = 20.563 Å and c = 13.666 Å (Li et al., CrystEngComm, 2017; COD 7229436). The relaxed volume is 1.7% larger. In the measured cell, the relaxed fractional coordinates put every atom within 0.06 Å of its measured place."], "notes_on_the_results": {"notes": ["Relaxed SiP: space group Cmc2_1, 24 atoms in the primitive cell, 20.99 Å³ per atom, 2.34 g/cm³", "Neighbours: Si1, Si2, Si3, Si4, Si5 and Si6 have 3 P at 2.26 to 2.30 Å and 1 Si at 2.34 Å [SiP₃, with angles of 101, 109 and 115°]. P1, P2, P3, P4, P5 and P6 have 3 Si at 2.26 to 2.30 Å.", "The strongest bonds, judged by their lengths, form layers, and the shortest contact between those is P–P at 3.78 Å.", "Formation energy: −0.155 eV per atom, from Si (space group Fd-3m) and black P (space group Cmce; measured enthalpies usually start from red P or else from white P, which lies higher).", "Magnetism: no moments survive from a start with parallel spins.", "Band gap (OFR2): 1.42 eV, indirect, from a point near k = (0.07, 0.11, 0) to a point near k = (0.36, 0.96, 0). The least direct gap is 1.57 eV, at Γ. Here k is in the reciprocal axes of the conventional cell."]}, "run_times": {"this_calculation": ["VASP, OFR2 single point (24 atoms, 10 k-points, spin-polarised, light settings): 5.7 min on 4 vCPUs (AMD EPYC).", "The learned potential PET-OMat, finite-difference Hessian to precondition DFT's relaxation, 2 runs (24 atoms): 10 to 12 s each on 4 vCPUs (Intel Xeon).", "VASP, OFR2 relaxation, 2 runs (24 atoms): 5.5 min (10 k-points, 5 steps) and 5.7 min (81 k-points, 3 steps) on 16 vCPUs.", "VASP, OFR2 single point with band energies (24 atoms, 20 k-points, bands at 104 k-points): 6.2 min on 16 vCPUs (AMD EPYC).", "Together these used 5.0 vCPU-hours."]}}